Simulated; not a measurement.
{"film": "amorphous In–Ga–Zn oxide (In:Ga:Zn = 10:1:1)", "defect": "an oxygen vacancy", "method": "Plane-wave PAW DFT in VASP 6.6.1, with the potentials In_d, Ga_d_GW, Zn, O and H, at 450 eV, in a periodic amorphous cell of about 72 metal atoms, made self-consistent at the one k-point (¼, ¼, ¼). Each run begins with a rough one in PBEsol, which in a charged cell gives a BRMIX warning, as it starts from neutral atoms. Every run is a single point at a structure that r²SCAN relaxed in our DFT code, in a cell that a learned potential had quenched. A defect's structure is a minimum from a search about one site. It needn't be the lowest there, nor its charge the stable one. The cell has one defect for about 100 O, and a uniform background cancels any charge. Its O are matched to the perfect film's by the least movement, which also names any vacant site, and a distance from the defect is from the nearest of that site and its H. The O K edge is the absorption of X-rays by one O's 1s electron, in the dipole approximation, as the mean of three polarisations. The cell is made self-consistent, without spin, with a whole 1s electron or half of one taken from that O and from the cell, in the meta-GGA r²SCAN or LAK. With that density held, the empty levels are found at four special k-points. A line's energy is its level, plus the cost in total energy of the whole hole in the same functional, plus one constant for each method, which puts crystalline ZnO's highest peak at 537.6 eV, the median of seven published spectra, which span 1.1 eV. Lines are Gaussians, 1 eV wide at half height, and there are no vibrations or excitations of a second electron. Everything is for 528 to 548 eV. The edge is where the cross-section first reaches 0.25 Mb, the mean energy is weighted by it, and a peak is a maximum that stands out by 3% of the highest. An initial-state shift is the depth of r²SCAN's 1s level with no hole, less the mean in the perfect cell. For that, the levels of the half of the atoms that lie furthest from the defect are aligned with the perfect cell's. The O is the hydroxyl's, or at a vacancy the one within 4 Å whose level the vacancy changes most, up or down. It's compared with the O at the same site of the perfect film. A film's spectrum would be the mean over all its O. In, Ga and Zn count as bonded to O within 2.65, 2.35 and 2.5 Å, and to H within 2.45, 2.2 and 2.25, and H to O within 1.3.", "film's_making": "The film is modelled by 7 cubic, periodic and stoichiometric cells of 177 atoms, with no surface and no hydrogen of their own. A learned potential cooled each from a melt, at 30 K/ps from 1,900 to 700 K, at no pressure. Most compositions were cooled more slowly, but those like this one then tend to crystallise. 1 more of this film's cells was dropped for beginning to crystallise. r²SCAN relaxed the cells to zero pressure, though a cube keeps a shear stress of about 1 GPa, and aged them: it put a vacancy (neutral, and +2) or a proton at each O, or a hydride beside each metal atom, relaxed, undid that and relaxed again, and kept any form that was over 0.04 eV lower with no O–O or metal–metal bond. A wider search can still find lower ones. A sputtered or ALD film isn't made so, and its structure may differ.", "known_errors": "At three sites in r²SCAN with a whole hole, a 3×3×3 mesh in place of the four k-points changed the cross-section by 1% on average, and moved the edge and peaks by at most 0.1 eV, though a faint peak can come or go. No larger cell was tried, and no second code has repeated a spectrum.", "lab_check": "Six measured peaks of crystalline β-Ga₂O₃, In₂O₃ and Mg(OH)₂ were compared with our nearest ones. On the scale that we had fixed beforehand, from the highest peaks of ZnO and MgO, r²SCAN's with a whole hole were 1.0 eV off on average, or 30% of the peaks' spacing, which misses our bar of 15%. That matched different peaks of MgO, so after seeing the spectra we set the scale here on ZnO alone. On it the miss is 0.5 eV (15%) with a whole hole in either functional, which is no fresh test. Half a hole does as well on the oxides, but gives no separate first peak in the hydroxide. The heights weren't checked, and we found no measured spectrum of a film like these or of a defect.", "series": "O K edges: oxygen vacancies in amorphous In–Ga–Zn oxide (In:Ga:Zn = 10:1:1)", "cell": {"name": "cell 1, site 161", "atoms_with_no_defect": "In60 Ga6 Zn6 O105", "side_Å": 13.34, "film's_density_g/cm³": 6.57}, "charge": "0", "metals_about_the_vacant_site_in_the_perfect_film": "In3", "atoms_within_4_Å_of_the_defect_or_described_below,_by_their_numbers_in_this_cell,_xyz_in_Å": "the vacant site: 0.00 0.00 0.00; In 4: -1.33 0.65 -0.80; In 29: 0.10 0.97 1.81; In 27: 0.48 -1.93 -0.65; O 111: 2.00 0.83 0.92; O 102: 1.54 -0.66 -2.10; O 169: -2.87 0.08 0.74; O 126: -1.13 -2.60 0.85; O 175: -0.75 2.86 -0.41; O 78: -0.69 -0.58 2.94; In 7: 2.92 0.40 -0.90; O 114: -1.05 -2.58 -1.93; O 110: -1.11 1.63 -2.76; O 135: 1.97 2.10 -2.02; O 174: -2.91 -0.33 -1.98; O 106: -1.49 2.18 2.43; O 72: 1.51 -3.18 0.72; In 21: -2.42 -1.59 2.22; In 32: 0.72 1.03 -3.51; O 122: 1.25 2.40 2.86", "about_this_form": ["In r²SCAN this form's highest filled level lies 0.3 to 0.7 eV under the conduction edge. "], "O": "atom 111", "is": "the most changed O within 4 Å", "neighbours_(and_how_many_O_each_metal_has)": "Ga at 1.87 Å (4 O), In at 2.09 Å (5 O), In at 2.10 Å (4 O)", "from_the_defect_Å": 2.35, "in_the_perfect_film": "Ga at 1.84 Å (4 O), In at 2.08 Å (5 O), In at 2.13 Å (5 O)", "moved_from_there_Å": 0.52, "initial-state_shift_in_r²SCAN_eV": 0.22, "of_which_the_change_from_the_perfect_film_eV": 0.38, "absorption_in_the_perfect_film": {"cross-section_in_Mb_at_every_0.5_eV_from_528_eV": {"r²SCAN, whole hole": "0.00 0.00 0.00 0.00 0.01 0.04 0.10 0.20 0.36 0.59 0.82 0.98 1.03 0.98 0.86 0.74 0.59 0.48 0.44 0.42 0.44 0.52 0.59 0.64 0.68 0.62 0.53 0.48 0.45 0.43 0.43 0.43 0.43 0.41 0.39 0.36 0.34 0.32 0.33 0.38 0.43", "r²SCAN, half a hole": "0.00 0.00 0.00 0.01 0.04 0.08 0.14 0.23 0.36 0.53 0.75 0.87 0.94 1.05 1.08 1.01 0.82 0.65 0.57 0.52 0.56 0.62 0.65 0.75 0.78 0.72 0.64 0.59 0.54 0.53 0.53 0.51 0.48 0.48 0.47 0.45 0.41 0.37 0.37 0.42 0.46", "LAK, whole hole": "0.00 0.00 0.00 0.00 0.01 0.04 0.10 0.21 0.39 0.62 0.83 0.97 0.99 0.96 0.86 0.71 0.56 0.47 0.43 0.41 0.44 0.52 0.56 0.58 0.60 0.57 0.51 0.46 0.44 0.42 0.42 0.43 0.42 0.40 0.37 0.34 0.33 0.32 0.34 0.39 0.43"}, "peaks_in_eV_(and_Mb)": {"r²SCAN, whole hole": "534.0 (1.03), 540.0 (0.68)", "r²SCAN, half a hole": "534.9 (1.08), 539.9 (0.78)", "LAK, whole hole": "533.9 (0.99), 540.0 (0.60)"}, "edge_eV": {"r²SCAN, whole hole": 531.69, "r²SCAN, half a hole": 531.58, "LAK, whole hole": 531.62}, "mean_energy_eV": {"r²SCAN, whole hole": 538.57, "r²SCAN, half a hole": 538.75, "LAK, whole hole": 538.53}}, "absorption_with_the_defect": {"cross-section_in_Mb_at_every_0.5_eV_from_528_eV": {"r²SCAN, whole hole": "0.00 0.00 0.00 0.00 0.01 0.05 0.17 0.33 0.39 0.42 0.54 0.76 0.96 0.95 0.92 0.96 0.85 0.65 0.54 0.49 0.50 0.51 0.53 0.52 0.52 0.53 0.49 0.44 0.41 0.42 0.42 0.40 0.38 0.35 0.31 0.30 0.34 0.40 0.42 0.44 0.51", "r²SCAN, half a hole": "0.00 0.00 0.00 0.02 0.06 0.13 0.28 0.39 0.44 0.43 0.45 0.62 0.86 0.97 1.11 1.22 1.05 0.81 0.68 0.64 0.62 0.66 0.66 0.64 0.64 0.61 0.56 0.53 0.52 0.51 0.49 0.47 0.45 0.40 0.35 0.36 0.41 0.44 0.45 0.50 0.56", "LAK, whole hole": "0.00 0.00 0.00 0.00 0.01 0.06 0.18 0.33 0.38 0.43 0.57 0.77 0.94 0.96 0.93 0.94 0.79 0.60 0.51 0.47 0.48 0.48 0.49 0.47 0.47 0.49 0.47 0.43 0.41 0.43 0.43 0.41 0.37 0.34 0.31 0.30 0.34 0.40 0.42 0.45 0.50"}, "peaks_in_eV_(and_Mb)": {"r²SCAN, whole hole": "534.2 (0.98), 535.5 (0.96), 539.0 (0.53)", "r²SCAN, half a hole": "535.4 (1.22), 538.7 (0.67)", "LAK, whole hole": "534.3 (0.96)"}, "edge_eV": {"r²SCAN, whole hole": 531.25, "r²SCAN, half a hole": 530.91, "LAK, whole hole": 531.2}, "mean_energy_eV": {"r²SCAN, whole hole": 538.57, "r²SCAN, half a hole": 538.64, "LAK, whole hole": 538.55}}, "change_from_the_perfect_film_eV": {"edge": {"r²SCAN, whole hole": -0.44, "r²SCAN, half a hole": -0.66, "LAK, whole hole": -0.42}, "mean energy": {"r²SCAN, whole hole": 0.0, "r²SCAN, half a hole": -0.1, "LAK, whole hole": 0.02}}, "run_times": ["r²SCAN ground state, with core levels and field gradients, in VASP, 2 runs (176 to 177 atoms): 693 to 722 s each on 16 vCPUs (AMD EPYC, Intel Xeon).", "r²SCAN single point with a core hole, and its absorption at that density, in VASP, 2 runs (176 to 177 atoms): 2,277 to 2,373 s each on 16 vCPUs (AMD EPYC).", "r²SCAN single point with half a core hole, and its absorption at that density, in VASP, 2 runs (176 to 177 atoms): 2,327 to 3,027 s each on 16 vCPUs (Intel Xeon).", "LAK single point with a core hole, and its absorption at that density, in VASP, 2 runs (176 to 177 atoms): 1,994 to 2,310 s each on 16 vCPUs (Intel Xeon).", "LAK ground state, with core levels and field gradients, in VASP, 2 runs (176 to 177 atoms): 582 to 907 s each on 16 vCPUs (AMD EPYC, Intel Xeon)."]}